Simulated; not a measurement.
{"formula": "YCoAl2", "space_group": "Cmmm", "property": "magnetic ground state among collinear orders", "method": {"name": "r²SCAN", "program": "dft", "known_error": "On metals of V to Ni other than oxides and halides in our tests, it told rightly whether a magnet has a net moment or is an antiferromagnet in 82 of 96, made strong magnets' net moments 14% too large on average, and gave moments to 13 of 22 that have no magnetic order. Its competing phases and elements may have used any of our builds. Put on one zero, their energies agreed within 0.13 meV per atom in nine of ten, but about one magnetic run in fifty ended in another state."}, "notes": ["The moments are spins alone, and a site's is that within a sphere whose radius is about 0.4 of its atom's shortest bond.", "r²SCAN puts the magnetic metals Cr, Fe and Co too low in energy beside many of their compounds, so one that has been made can seem unstable, most of all where that element is among its competing phases.", "Plain r²SCAN's moments in the antiferromagnetic metals that we tested were about right where the measured ones are large, but 1 to 2 μB too high where those are about 2 μB or less. Plain r²SCAN also gives moments, small or large, to many metals that have no magnetic order."], "caution": "Some of these results are doubtful; see the notes after them.", "values": {"magnetic_order": "antiferromagnetic", "kind_of_order_is_decided_in_this_method": true, "net_moment_μB_per_formula_unit": 0.0, "site_moments_μB": {"Co": [1.15, -1.15]}, "list_of_orders": [{"order": "the ground state's order (spins opposed in all of the Co–Co pairs at 2.66 Å)", "energy_meV_per_magnetic_atom": -78}, {"order": "no moments", "energy_meV_per_magnetic_atom": 0}]}, "structure": {"cell": {"a": 4.142, "b": 18.084, "c": 3.934}, "sites": [["Y", "4i", 0, 0.3573, 0], ["Co", "4j", 0, 0.0734, 0.5], ["Al", "2a", 0, 0, 0], ["Al", "2c", 0.5, 0, 0.5], ["Al", "4j", 0, 0.2081, 0.5]], "relaxed_in": "r²SCAN", "starting_structure": "a calculated one from the Open Quantum Materials Database"}, "ground_state": {"method": "r²SCAN", "program": "dft", "energy_above_hull_meV_per_atom": 69}, "notes_on_the_results": {"notes": ["By their coarse meshes of k-points, the list's energies can be several meV off.", "Another structure of this formula, one from the Materials Project in space group Cmcm, lies 54 meV per atom below the crystal.", "Spins are opposed in all of the Co–Co pairs at 2.66 Å.", "This is the lowest state found from 20 collinear starts. The list's distances and energies, per Co, are from rougher runs with fewer k-points, on one structure close to the final one. With the two compared states relaxed and with the full k-points, this state lies 66 meV per Co below the state without moments."]}}